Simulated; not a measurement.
{"formula": "PtRhSe4", "space_group": "P2/m", "property": "electric field gradients and quadrupole couplings", "method": {"name": "r²SCAN+rVV10", "program": "dft", "known_error": "In our tests on 74 crystals, 83 quadrupole couplings of various elements lay typically 10% from the measured ones, and within 25% four times in five, though small ones can be far off."}, "notes": ["The gradients are for atoms at rest. Vzz is the tensor's principal value of largest size. A site's number counts its element's sites in the structure's order.", "Spin–orbit coupling is left out, which can move the gradients at and beside Pt. In our tests it moved some heavy elements' by next to nothing, and Bi's in Bi₂Se₃ by over half."], "caution": "Some of these results are doubtful; see the notes after them.", "structure": {"cell": {"a": 5.016, "b": 3.705, "c": 6.426, "beta": 90.06}, "sites": [["Pt", "1a", 0, 0, 0], ["Rh", "1f", 0, 0.5, 0.5], ["Se", "2m", 0.2554, 0, 0.663], ["Se", "2n", 0.2556, 0.5, 0.171]], "relaxed_in": "r²SCAN+rVV10", "starting_structure": "a calculated one from the Alexandria database"}, "values": {"sites": {"Pt": {"Vzz_1e21_V_per_m2": null}, "Rh": {"Vzz_1e21_V_per_m2": 3.6, "asymmetry": 0.27, "Vzz_axis": "along a"}, "Se1": {"Vzz_1e21_V_per_m2": 10.6, "asymmetry": 0.37}, "Se2": {"Vzz_1e21_V_per_m2": -10.8, "asymmetry": 0.0}}}, "ground_state": {"method": "r²SCAN+rVV10", "program": "dft", "energy_above_hull_meV_per_atom": 18, "magnetic_order": "none"}, "notes_on_the_results": {"notes": ["In 10²¹ V/m², Vzz comes out as +7.71 (asymmetry 0.34) at Pt. That isn't given as a value, since it's what is left of large parts that cancel, on which our codes have disagreed.", "By Löwdin's projections, Rh's d orbitals hold 8.14 electrons, and dxy + dx²−y² − (dxz + dyz)/2 − dz² is −0.01, with z along the axis of Vzz. These counts move charge from anions to cations, so they compare only between sites with like neighbours, and to about 0.03 electron. A positive imbalance makes Vzz more positive, but uneven p orbitals, which aren't counted, often outweigh it.", "At Se1 and Se2, a coarser mesh of k-points may change the gradient by up to a quarter, or by 0.04 × 10²¹ V/m² where it is small."]}, "run_times": {"this_property": ["r²SCAN+rVV10 single point with electric field gradients, 2 runs (6 atoms): 16 s (1,512 k-points) and 33 s (3,240 k-points) on 16 vCPUs (AMD EPYC).", "r²SCAN+rVV10 single point (6 atoms, 700 k-points): 10 s on 16 vCPUs (AMD EPYC).", "Together these used 16 vCPU-minutes."]}}